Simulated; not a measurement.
{"formula": "Al2Ge2O7", "space_group": "C2/c", "property": "point defect", "of": {"defect": "Co on Al's site"}, "method": {"name": "r²SCAN supercell at one k-point, searched from several starting structures in PBEsol, relaxed in VASP, given its energies by single points in our DFT code, corrected for its size, and set against HSE06's band edges", "program": "VASP 6.6.1 for the supercells' structures, with our DFT code for their energies, our DFT code for the band edges and the permittivity, and pydefect 0.10.1 for the correction", "known_error": "Twenty-nine levels of Ti to Cu, nearly all in tetrahedral semiconductors, were 0.2 eV from measured ones on average, but both in gaps of over 3.5 eV were 0.8 too high; formation energies were 0.5 eV off for Schottky and Frenkel pairs, nearly all in halides, and a like calculation of neutral oxygen vacancies was 0.8 eV off. All those tests but the oxygen vacancies' had VASP's energies for the supercells, and not our DFT code's. The cells weren't relaxed again in our DFT code, which would usually change the energies only slightly. A capture's relaxation and emission peak are more sensitive to that."}, "notes": ["Charges from +2 to −2 were calculated, in a supercell of 88 atoms whose images lie 9.8 Å apart. There, at one mean-value k-point, away from Γ, VASP relaxed 25 defect structures with PBEsol, and then, with r²SCAN, the best at each charge that the defect held. A relaxation stops, often at its first step in the second functional, once it is predicted to gain under 4 meV more in the first or 8 meV in the second, and that gain is counted. One that runs out of steps may have up to 50 meV left. The size correction (after Kumagai and Oba) uses a static permittivity of 6.1 to 9.1 by axis.", "Where Co has a partly filled d or f shell, its levels are less sure, since r²SCAN misplaces such a shell.", "An electron that might trap itself beside it wasn't sought. Only the nearest neighbours are listed, so longer bonds may be left out. HSE06 often makes so wide a gap too narrow, by a few tenths of an eV or, in the widest, by over 2 eV, so levels may lie further from one edge or both than is given, and one just inside the true gap may be missed. The edges' error also passes into the formation energies of charged states, and of those with a shallow or localised carrier.", "The remaining notes are on the crystal's structure and ground state.", "The gap in r²SCAN is typically 20 to 30% too narrow, by our tests."], "caution": "Some of these results are doubtful; see the notes after them.", "structure": {"cell": {"a": 7.159, "b": 7.742, "c": 9.716, "beta": 110.5}, "sites": [["Al", "8f", 0.1706, 0.0769, 0.4788], ["Ge", "8f", 0.2406, 0.2518, 0.7945], ["O", "4e", 0, 0.6657, 0.25], ["O", "8f", 0.1008, 0.0831, 0.1026], ["O", "8f", 0.2111, 0.2723, 0.3714], ["O", "8f", 0.2135, 0.4314, 0.1016]], "relaxed_in": "r²SCAN", "starting_structure": "a measured one from the Crystallography Open Database"}, "values": {"host_band_gap_eV": 5.62, "stable_charges": [1, 0, -1], "further_charges_may_be_stable": true, "transition_levels": [{"charges": "+1/0", "above_valence_band_eV": 1.27, "below_conduction_band_eV": 4.35}, {"charges": "0/-1", "above_valence_band_eV": 3.61, "below_conduction_band_eV": 2.01}], "formation_energy_with_fermi_level_at_valence_band_top_eV": {"+1": -0.55, "0": 0.72, "-1": 4.33}, "formation_energy_with_fermi_level_in_mid_gap_eV": 0.72, "growth_for_these_energies": {"favours_the_defect": "most", "chemical_potentials_from_elements_at_0_K_eV": {"Co": -1.72, "Al": -6.67}, "in_equilibrium_with": ["the phases into which the crystal would decompose, in its place", "O₂ gas at 1000 K and 1 bar", "solid GeO₂ from the Materials Project", "solid Co₃O₄ from the Materials Project"]}, "unpaired_electrons": {"+1": 3, "0": 4, "-1": 3}, "capture_of_a_carrier": {"charge_before": -1, "captures": "hole", "zero_phonon_line_eV": 3.61, "relaxation_energy_eV": 0.92, "mean_phonon_energy_meV": 86, "huang_rhys_factor": 10.6, "classical_barrier_to_nonradiative_capture_eV": 1.98, "emission_peak_if_radiative_eV": 2.69, "emission_width_at_300_K_eV": 0.69}}, "ground_state": {"method": "r²SCAN", "program": "our DFT code", "energy_above_hull_meV_per_atom": 28, "magnetic_order": "none"}, "notes_on_the_results": {"notes": ["Aligned by the mean electrostatic potential, HSE06's valence-band top lies 0.86 eV below r²SCAN's, and its conduction-band bottom 0.30 eV above r²SCAN's, whose gap is 4.46 eV with the supercell's settings. Unless it is said below, a deep level stays put while those edges move, so its depth changes by that edge's shift.", "The formation energies and levels are from single points in our DFT code with r²SCAN, at the same k-point, on the structures that VASP relaxed: the perfect cell's and the defect's at charges of +2, +1, 0 and −1. The elements' energies are our DFT code's too, as the chemical potentials are. The structures, the spins, the orbitals that decide which states count and the relaxation that follows a capture are VASP's. So are r²SCAN's own gap and band edges above, and the energy by which the perfect crystal traps a carrier, which therefore compares only roughly with the energies here. Any other structure's energy is VASP's, plus the two codes' difference at the nearest of those charges.", "At a charge of 0, with four unpaired electrons and 78% of the atoms' spin on one Co, it has 5 O at 1.75 to 2.02 Å, where Al had 5 O at 1.74 to 1.92 Å. At a charge of −1, with three unpaired electrons and 90% of the atoms' spin on one Co, it has 5 O at 1.87 to 2.09 Å, where Al had 5 O at 1.74 to 1.92 Å. At a charge of +1, with three unpaired electrons and 73% of the atoms' spin on one Co, it has 5 O at 1.73 to 1.90 Å, where Al had 5 O at 1.74 to 1.92 Å. At a charge of +2, with two unpaired electrons and 64% of the atoms' spin on one Co, it has 5 O at 1.70 to 1.90 Å, where Al had 5 O at 1.74 to 1.92 Å.", "These energies put the crystal 28 meV per atom above its competing phases of other formulas, which is within the functional's error, so it is taken as level with them, which narrows the chemical potentials' range or fixes them.", "At a charge of −1 the defect can capture a hole from the valence-band top, which frees 3.61 eV. The atoms then move, by 1.6 amu^½ Å in mass-weighted distance, and give 0.92 eV to phonons, so the emission peaks at 2.69 eV. Of that relaxation, 0.38 eV is the correction for the cell's size, mostly for the ions' polarisation beyond it. The motion and its forces are only those within the cell. By the forces that set off that motion, the phonons' mean energy is 86 meV, and so the Huang–Rhys factor is 11. That makes the band 0.66 eV wide at half its height in the cold, and 0.69 eV at 300 K. The two states' parabolas cross 2.0 eV up, which is the classical barrier to capture without light. Any error in HSE06's gap passes into these energies. Stiff modes rule the phonons' mean energy, so the Huang–Rhys factor is a lower bound. This isn't the light of a transition within Co's own d or f shells, which wasn't calculated. The hole is taken from its band's edge, though by this method it first traps itself in this crystal, by 1.00 eV, which would lower the zero-phonon line by as much. In our tests in GaN, this method's emission peaks were 0.15 to 0.9 eV too low.", "At a charge of +2, but for the move of the valence-band top to HSE06's, holes are bound hardly more deeply than in the perfect crystal, if at all, and may lie on the host. So that charge isn't counted. Whether a charge more positive than +1 is stable isn't known, since that turns on an energy that this method can't give.", "These numbers aren't settled, and are only for information. With the Fermi level at the valence-band top, the formation energy came out at −0.57 eV at a charge of +2. Counted from the valence-band top, the runs put the level (+2/+1) at 0.02 eV.", "O₂ is taken as no richer than at 1000 K and 1 bar, and all else is at 0 K. With the Fermi level less than 0.55 eV above the valence-band top, or less than 1.29 eV below the conduction-band bottom, its energy is below zero, so it would form until it had pushed the Fermi level back."]}, "run_times": {"this_property": ["Our DFT code, r²SCAN single point, 6 runs: from 7 s (22 atoms, 45 k-points) to 2.1 min (88 atoms, 1 k-point, spin-polarised, charged cell) on 4 vCPUs, summing to 7.8 min.", "Our DFT code, HSE06 single point with band energies (22 atoms, 30 k-points, bands at 1 k-point): 48 s on 16 vCPUs (AMD EPYC).", "Our DFT code, r²SCAN single point with band energies (22 atoms, 75 k-points, bands at 4 k-points): 14 s on 4 vCPUs (AMD EPYC).", "Our DFT code, r²SCAN DFPT Γ-point phonons, permittivity and Born charges with their ground state (22 atoms, 45 k-points, further k-points of its own for the field's response): 35 s on 16 vCPUs (AMD EPYC).", "pydefect, finite-size charge corrections, 29 runs: 2 to 3 s each on 4 vCPUs, summing to 73 s.", "Its runs, timed or not, include those on the perfect crystal, and any on an element, but not those behind its hull of competing phases."]}}